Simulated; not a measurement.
{"formula": "Sr2MgBi2", "space_group": "Cmc2_1", "property": "lattice thermal conductivity", "of": {"temperature_K": 300}, "method": {"name": "the phonons' Boltzmann equation with three-phonon, four-phonon and isotope scattering, and wave-like tunnelling between branches, on forces from r²SCAN+rVV10", "program": "The DFT code, phono3py 4.13 and FourPhonon 1.3, with our own scripts for the force constants", "known_error": "In our test of r²SCAN near 300 K on 44 crystals that are bonded in three dimensions, it lay typically 13% above single crystals' measured values and 50% above polycrystals', and one in ten was off by a factor of 2."}, "notes": ["Sr and Mg are ordered here on sites with like surroundings, over which a real sample may mix them at random. The conductivity is the ordered model's. Scattering by disorder is left out, so the disordered alloy's may be several times lower, above all where it mixes unlike masses.", "The conductivity is a mean over directions, for the perfect lattice as it is at 0 K, whether or not that survives to this temperature.", "The force constants were fitted to the forces in 142 randomly displaced supercells, with Born charges found by perturbation theory with r²SCAN.", "The strongest bonds set the cubic forces' share, which says little of a loosely held atom.", "The carriers' medians are weighted by the heat that each mode carries, and that of the free path needn't be the product of the other two. These medians follow whichever modes still carry the heat, so more scattering can raise them.", "Branches are counted from the lowest at each wavevector.", "The phonons' mesh has 810 wavevectors, and a listed mode's share of the heat is that of all its equivalent wavevectors together. The modes nearest Γ also stand for the longer waves that the mesh misses, so their shares, and those of the lowest frequencies, depend on the mesh.", "Tunnelling between branches is in the conductivity, and is left out of the shares of the heat and of the medians.", "An element's sites are numbered in the order in which the structure lists them.", "Wavevectors q are in the reciprocal axes of the conventional cell. After ≡ comes the shortest equivalent one.", "The vibrations are calculated without spin–orbit coupling, which can shift them with such heavy atoms.", "The remaining notes are on the crystal's structure and ground state.", "The ground state's two gaps alone don't show whether spin–orbit coupling has inverted the bands.", "Without spin–orbit coupling, the gap in r²SCAN+rVV10 of a compound of Pb, Bi or Po can be far wider than the real one, as it is in PbTe and Bi₂Te₃.", "With spin–orbit coupling a gap in r²SCAN+rVV10 is usually too narrow, unless the bands are inverted, so it needn't be nearer the real one than the gap without."], "structure": {"cell": {"a": 4.862, "b": 18.159, "c": 7.985}, "sites": [["Sr", "4a", 0, 0.0268, 0], ["Sr", "4a", 0, 0.2021, 0.3256], ["Mg", "4a", 0, 0.4047, 0.158], ["Bi", "4a", 0, 0.1725, 0.7499], ["Bi", "4a", 0, 0.4345, 0.7861]], "relaxed_in": "r²SCAN+rVV10", "starting_structure": "a calculated one from the Open Quantum Materials Database"}, "values": {"conductivity_W_per_m_K": 1.5, "conductivity_by_axis_W_per_m_K": {"a": 2.0, "b": 1.2, "c": 1.4}, "isotopically_pure_conductivity_W_per_m_K": 1.5, "conductivity_in_100_nm_grains_W_per_m_K": 1.1, "conductivity_by_axis_within_one_100_nm_grain_W_per_m_K": {"a": 1.4, "b": 0.78, "c": 1.1}, "frequency_below_which_heat_is_carried_in_100_nm_grains_cm-1": {"50%": 35, "90%": 76}, "percent_of_heat_by_the_lowest_three_branches_in_100_nm_grains": 63, "lattice_thermal_diffusivity_mm2_per_s": 1.4, "isochoric_heat_capacity_MJ_per_m3_K": 1.14, "heat_carriers": {"median_free_path_nm": 27, "median_speed_km_per_s": 1.5, "median_lifetime_ps": 15, "percent_of_heat_capacity_that_carries_half_the_heat": 1.0}, "frequency_below_which_heat_is_carried_cm-1": {"50%": 28, "90%": 69}, "percent_of_heat_by_frequency_cm-1": {"0 to 10": 7, "10 to 20": 25, "20 to 30": 23, "30 to 40": 14, "40 to 50": 9, "50 to 60": 6, "60 to 70": 5, "70 to 80": 4, "80 to 90": 2, "over 90": 4}, "percent_of_heat_by_branch": {"1": 24, "2": 21, "3": 28, "4": 5, "5": 3, "6": 4, "7 to 30": 16}, "modes_that_carry_the_most_heat": [{"branch": 3, "at": "q = (1/15, 0, 0)", "equivalent_wavevectors": 2, "frequency_cm-1": 16, "speed_km_per_s": 3.5, "lifetime_ps": 130, "percent_of_heat": 5.0}, {"branch": 3, "at": "q = (0, 0, 1/9)", "equivalent_wavevectors": 2, "frequency_cm-1": 11, "speed_km_per_s": 2.2, "lifetime_ps": 170, "percent_of_heat": 2.7}, {"branch": 2, "at": "q = (1/15, 1/3, 1/9)", "equivalent_wavevectors": 8, "frequency_cm-1": 16, "speed_km_per_s": 1.8, "lifetime_ps": 64, "percent_of_heat": 2.3}, {"branch": 1, "at": "q = (1/15, 0, 1/9)", "equivalent_wavevectors": 4, "frequency_cm-1": 10, "speed_km_per_s": 1.4, "lifetime_ps": 190, "percent_of_heat": 2.2}, {"branch": 3, "at": "q = (0, 1/3, 0)", "equivalent_wavevectors": 2, "frequency_cm-1": 19, "speed_km_per_s": 2.9, "lifetime_ps": 55, "percent_of_heat": 2.2}, {"branch": 3, "at": "q = (1/15, 0, 1/9)", "equivalent_wavevectors": 4, "frequency_cm-1": 22, "speed_km_per_s": 3.3, "lifetime_ps": 35, "percent_of_heat": 2.2}, {"branch": 3, "at": "q = (0, 1/3, 1/9)", "equivalent_wavevectors": 4, "frequency_cm-1": 22, "speed_km_per_s": 2.7, "lifetime_ps": 42, "percent_of_heat": 2.1}, {"branch": 3, "at": "q = (1/15, 1/3, 1/9)", "equivalent_wavevectors": 8, "frequency_cm-1": 29, "speed_km_per_s": 3.1, "lifetime_ps": 16, "percent_of_heat": 1.8}], "heat_capacity_weighted_anharmonic_linewidth_percent_of_frequency": 1.9, "cubic_forces_at_classical_thermal_displacements_percent_of_harmonic": 19, "four_phonon_percent_of_heat_carrying_phonons_scattering": 9, "tunnelling_percent_of_conductivity": 5}, "ground_state": {"method": "r²SCAN+rVV10", "program": "dft", "energy_above_hull_meV_per_atom": 0, "magnetic_order": "none"}, "notes_on_the_results": {"notes": ["The conductivity would be 10% higher without four-phonon scattering, and 1% lower in the relaxation-time approximation.", "Our own correction for the longest sound waves, which phono3py's mesh samples poorly, gives 12% of the conductivity.", "The grains' walls are taken to scatter every phonon. The conductivity in grains includes 0.07 W/(m K) of tunnelling, which was calculated again with the walls' scattering added to the modes' widths. The values by axis within one grain include tunnelling.", "Tunnelling isn't calculated again for the mean values without four-phonon scattering and with one isotope of each element, but is held at 0.07 W/(m K).", "By the fitted force constants, the lowest optical mode at Γ is 47 cm⁻¹, moving the atoms mostly along b, with 81% of its kinetic energy on Bi (42% on Bi2 and 39% on Bi1) and 17% on Sr (10% on Sr2); and the lowest mode of the waves that double the cell, at q = (1, 0, 1/2) ≡ (0, 1, 1/2), is 17 cm⁻¹, with 63% of its kinetic energy on Bi (49% on Bi1 and 14% on Bi2) and 35% on Sr (27% on Sr2). Under 40 cm⁻¹ the fit can be off by tens of cm⁻¹, and can hide a weak instability. A mode can be low because its atoms are heavy, so these shares needn't show which atom is held most loosely.", "A separate calculation of its harmonic spectrum, by frozen waves, found no imaginary mode at its own wavevectors."]}, "run_times": {"this_property": ["Drawing of randomly displaced supercells: 1 s on 4 vCPUs (Intel Xeon).", "r²SCAN+rVV10 single point, 146 runs: from 6 s (30 atoms, 2×2×2 k-mesh) to 26 s (50 atoms, 2×2×2 k-mesh) on 16 vCPUs (AMD EPYC), summing to 32 min.", "r²SCAN DFPT permittivity and Born charges with their ground state (10 atoms, 60 k-points, 405-point k-mesh for the density and further k-points of its own for the field's response): 2.3 min on 16 vCPUs (AMD EPYC).", "phono3py and FourPhonon, phonon Boltzmann transport with three-phonon scattering and randomly sampled four-phonon processes, after a fit of force constants to given forces (10 atoms, 810 three-phonon q-points): 2.5 min on 16 vCPUs (Intel Xeon).", "Together these used 9.8 vCPU-hours."]}}